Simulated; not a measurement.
{"formula": "LaAcNi2Sb2", "space_group": "P-3m1", "property": "plasma frequency and Fermi velocity", "method": {"name": "r²SCAN", "program": "The DFT code and BoltzTraP2 26.3.1", "known_error": "In our tests on 28 metals, its plasma frequencies missed the measured ones by 13% in the median and were mostly too high, most of all in the magnets Fe and FeSn, at 1.7 and 2.6 times the measured."}, "notes": ["BoltzTraP2 interpolated the bands from 192 irreducible k-points. The sums over the Fermi surface are at 300 K, without spin–orbit coupling. The plasma frequency is Drude's, unscreened. All electrons are taken to have one mean free path λ, which isn't calculated. Correlations that make electrons heavier are left out."], "structure": {"cell": {"a": 4.431, "c": 8.731}, "sites": [["La", "1a", 0, 0, 0], ["Ac", "1b", 0, 0, 0.5], ["Ni", "2d", "1/3", "2/3", 0.2439], ["Sb", "2d", "1/3", "2/3", 0.7599]], "relaxed_in": "r²SCAN", "starting_structure": "a calculated one from the Alexandria database"}, "values": {"plasma_frequency_eV": 2.26, "rms_fermi_velocity_1e5_m_per_s": 3.95, "resistivity_times_mean_free_path_1e-16_ohm_m2": 40.0, "lowest_plasma_frequency_eV": 1.27, "highest_plasma_frequency_eV": 2.62, "resistivity_times_mean_free_path_along_best_axis_1e-16_ohm_m2": 31.1, "resistivity_times_mean_free_path_along_worst_axis_1e-16_ohm_m2": 92.5}, "ground_state": {"method": "r²SCAN", "program": "dft", "energy_above_hull_meV_per_atom": 78, "magnetic_order": "none"}, "notes_on_the_results": {"notes": ["The plasma frequency is 2.62 eV in the ab plane and 1.27 along c, with a root mean square of 2.26. On their own k-mesh, these sums have 0.31 states per eV and atom at the Fermi level.", "The resistivity times λ is 31.1 × 10⁻¹⁶ Ω m² in the ab plane and 92.5 along c, with a harmonic mean of 40.0."]}, "run_times": {"this_property": ["r²SCAN single point with band energies, 2 runs (6 atoms, 375 k-points): 31 s (bands at 69 k-points) and 47 s (bands at 192 k-points) on 4 vCPUs (Intel Xeon).", "r²SCAN single point with band energies (6 atoms, 375 k-points, bands at 320 k-points): 20 s on 16 vCPUs (Intel Xeon).", "BoltzTraP2, band interpolation and Boltzmann transport, 2 runs (6 atoms, 6 bands): 2 s (69 irreducible k-points) and 3 s (192 irreducible k-points) on 4 vCPUs (AMD EPYC).", "Together these used 11 vCPU-minutes."]}}